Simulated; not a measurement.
{"material": "amorphous B₅₃Ca₂₀Si₁₈Al₉ oxide", "nominal_atomic_percent": {"Al": 3.61, "B": 21.29, "Ca": 8.03, "O": 59.84, "Si": 7.23}, "how_its_cells_were_made": "The learned potential PET-MAD-S 1.6 cooled 6 melts of about 100 atoms (starting temperature 3000 to 4000 K) at 84 to 110 K/ps, with its pressure corrected to DFT's, to 45% of their starting temperature, and then to 300 K in a few ps. VASP, in r²SCAN+rVV10 without spin, then relaxed each glass's atoms and volume at 0 K. Springs kept the hot anions from pairing. So fast a quench leaves more disorder than a real glass has, and the composition may really crystallise or unmix.", "caution": "Some of these results are doubtful; see the notes after them.", "cell": "Number 2 of 6. One cell's values scatter about the glass's.", "atoms_in_the_cell": {"Al": 3, "B": 21, "Ca": 8, "O": 60, "Si": 8}, "structure": {"method": "A learned potential's quench, last relaxed in r²SCAN+rVV10 by our DFT code.", "cubic_cell_side_angstrom": 10.759, "positions_angstrom": {"Al": [[3.78, 7.94, 6.4], [4.22, 6.37, 3.23], [6.4, 6.42, 1.39]], "B": [[0.76, 7.26, 4.59], [6.82, 5.9, 4.73], [0.81, 10.5, 7.23], [4.54, 4.27, 0.71], [7.0, 3.51, 4.19], [0.67, 2.0, 6.74], [1.8, 4.95, 3.94], [0.21, 7.0, 6.98], [1.25, 0.97, 0.95], [0.39, 2.95, 4.49], [2.41, 8.91, 8.67], [7.39, 8.33, 10.52], [10.42, 3.02, 8.81], [2.23, 5.46, 7.16], [3.32, 9.02, 4.38], [5.93, 8.31, 2.65], [4.6, 10.39, 3.01], [9.19, 3.09, 3.4], [8.05, 10.6, 0.59], [10.33, 5.12, 10.08], [5.09, 1.93, 5.05]], "Ca": [[2.52, 3.54, 9.54], [7.13, 0.45, 3.7], [3.82, 0.63, 6.94], [10.54, 9.69, 9.91], [4.33, 4.37, 5.93], [5.1, 6.29, 8.86], [10.35, 10.54, 3.13], [3.27, 2.46, 2.88]], "O": [[3.03, 5.96, 9.92], [3.25, 6.3, 6.73], [10.73, 9.15, 1.31], [3.48, 7.65, 4.38], [0.47, 7.73, 5.83], [1.04, 0.86, 10.48], [5.52, 5.95, 4.37], [5.01, 5.23, 1.6], [8.61, 8.15, 9.83], [3.76, 2.18, 5.23], [7.47, 4.68, 4.65], [0.39, 2.96, 5.84], [3.47, 3.48, 0.93], [5.63, 4.24, 7.74], [0.69, 8.17, 3.56], [4.15, 2.18, 8.63], [5.21, 4.17, 10.22], [9.55, 4.32, 3.05], [2.52, 4.18, 7.33], [7.11, 7.7, 2.52], [5.76, 0.9, 5.54], [3.23, 9.49, 5.67], [1.78, 7.13, 1.33], [10.17, 2.21, 3.83], [8.23, 0.83, 7.51], [8.46, 0.23, 1.79], [4.87, 7.59, 2.11], [0.35, 6.35, 10.1], [1.32, 3.65, 3.79], [9.94, 6.71, 2.07], [10.15, 4.54, 0.61], [0.3, 4.09, 9.28], [1.42, 1.1, 2.2], [9.92, 7.43, 7.74], [10.28, 10.09, 7.36], [9.06, 5.45, 9.43], [7.84, 9.13, 6.79], [1.77, 10.04, 8.08], [4.88, 0.88, 2.69], [0.96, 5.97, 7.38], [3.35, 9.87, 3.3], [0.97, 5.92, 4.37], [6.66, 2.11, 9.24], [3.54, 8.49, 8.14], [7.18, 9.53, 0.38], [6.49, 7.3, 10.56], [7.4, 6.81, 7.93], [1.18, 0.76, 6.34], [8.54, 0.41, 10.13], [5.73, 3.07, 4.41], [5.71, 9.53, 3.25], [7.88, 2.67, 3.54], [9.14, 2.73, 9.07], [7.72, 5.3, 1.45], [0.43, 2.12, 8.06], [5.49, 7.85, 6.65], [9.01, 10.68, 5.02], [7.54, 6.92, 5.29], [3.11, 5.05, 3.66], [1.78, 8.4, 9.77]], "Si": [[0.39, 7.76, 1.97], [5.42, 3.13, 8.9], [9.28, 5.26, 1.73], [7.07, 7.73, 6.6], [8.82, 10.39, 6.57], [8.11, 1.5, 8.98], [1.83, 6.84, 10.46], [8.8, 6.87, 8.78]]}}, "density": {"method": "The volume that VASP's r²SCAN+rVV10 gave after the learned potential's quench.", "known_error": "It was 4% from the measured density (root mean square) in 45 oxide glasses and dense films.", "g_per_cm3": 2.42}, "thermal_conductivity": {"method": "Calculated by the harmonic theory of Allen and Feldman, in r²SCAN+rVV10 without spin, by our plane-wave PAW DFT code. That relaxed the cell's atoms again at its volume, to 0.003 eV/Å, and found its force constants by perturbation theory, at 500 eV and Γ. They were interpolated to 4×4×4 wavevectors, with the long-ranged forces of the Born charges. A mode's diffusivity sums its couplings to the others by the heat flux, and we gave that sum's delta function a Gaussian's standard deviation of 1.6 meV, which is four spacings of the lower half of the modes. The modes have Bose–Einstein statistics, and the structure is frozen at every temperature. Anharmonicity, the long free paths of sound waves, any electrons' heat and a film's interfaces are left out.", "known_error": "It usually reads low, and it failed its check on films. For about 55 bulk oxide glasses at room temperature, it gave a median 0.8 of the measured value, and 0.65 to 1.1 for eight in ten. About a quarter of those were measured as diffusivities, which we multiplied by our own heat capacities. For 19 oxide and nitride films the median was 0.8 too, but that range was 0.5 to 1.6, and it predicted the changes between one laboratory's films no better than assuming none. In–Zn and In–Ga–Zn oxides read 0.45 to 0.75, and no oxide of Hf or Zr could be checked. Other temperatures are nearly unchecked, and the cold values can be much lower still, as Si₃N₄'s was at 100 K.", "at_300_k_w_per_m_k": 0.738, "along_x_y_and_z_at_300_k_w_per_m_k": [0.725, 0.735, 0.753], "by_temperature_w_per_m_k": {"100 K": 0.407, "150 K": 0.541, "200 K": 0.629, "250 K": 0.691, "300 K": 0.738, "400 K": 0.803, "500 K": 0.847, "600 K": 0.877}}, "dielectric_response": {"method": "Perturbation theory in r²SCAN+rVV10 by our DFT code, on a shifted 2×2×2 mesh, with the ions' part from the harmonic modes at Γ. One soft mode can dominate that part in a cell.", "known_error": "These weren't themselves checked against measurements. In 356 oxide cells both constants were a median 2% above those of a method in VASP, whose static constant erred by about 25% against measured oxides. That one was 1.6 to 1.8 times too high for five of nine films with much La or Zr, and only 0.4 to 0.6 of the four highest measured constants, those of Nb₂O₅, SrTa₂O₆, LaLuO₃ and a bismuth borate.", "electronic_dielectric_constant": 2.45, "static_dielectric_constant": 5.89, "mean_born_charges_e": {"Al": 2.78, "B": 2.17, "Ca": 2.35, "O": -1.64, "Si": 3.25}}, "notes_on_the_results": {"caution": ["In this cell, as last relaxed in r²SCAN+rVV10 by our DFT code, boron has only two neighbours within 2 Å at 1 of 21 sites. The learned potential's fast quench often leaves such atoms, which a real glass needn't have. In r²SCAN+rVV10, cells with them typically have a harmonic mode at 1,800 to 2,100 cm⁻¹, which cells without them lack."]}, "run_times": ["r²SCAN+rVV10 relaxation, perturbation theory with a field and Allen–Feldman sums in our DFT code (100 atoms): 345 s on 16 vCPUs (AMD EPYC)."]}